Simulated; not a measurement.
{"formula": "LiCeIn2Cl6", "space_group": "C2/m", "property": "Bader charges", "method": {"name": "r²SCAN+U (U = 1 eV on Ce), with Bader's analysis of the density", "program": "our DFT code", "known_error": "In our tests on over 100 crystals, our DFT code's and VASP's mean charges of an element differed by 0.01 e in the median, and by about 0.3 e at most, in perchlorates, where our DFT code's match a calculation with all the electrons."}, "notes": ["A Bader charge is not an oxidation state: in a salt it's usually smaller, and in an alloy it also counts how the atoms share the space.", "Our own script averages the atoms' charges, and gives any maximum of the density on a bond between two like atoms of a non-metal or metalloid to those atoms.", "The remaining notes are on the crystal's structure and ground state.", "In our tests on UO₂, CeO₂ and CeF₃, the gap in r²SCAN+U was about 1 to 3 eV too narrow (against the measured gaps in Chen and Kaltsoyannis, J. Phys. Chem. C 126, 11426, 2022; Lukens et al., Chemical Science, 2023; and Itoh et al., Journal of Luminescence, 2009).", "r²SCAN+U can choose the wrong magnetic order, or give one to a crystal that really has none."], "caution": "The crystal's structure or ground state is in some doubt; see the notes after the results.", "values": {"mean_charges_e": {"Li": 0.92, "Ce": 2.08, "In": 0.82, "Cl": -0.77}, "mean_basin_volumes_Å3": {"Li": 3.8, "Ce": 19.8, "In": 32.5, "Cl": 32.5}}, "structure": {"cell": {"a": 12.562, "b": 7.315, "c": 7.562, "beta": 125.35}, "sites": [["Li", "2a", 0, 0, 0], ["Ce", "2d", 0, 0.5, 0.5], ["In", "4i", 0.2615, 0, 0.7887], ["Cl", "4i", 0.2393, 0, 0.3264], ["Cl", "8j", 0.0531, 0.2451, 0.8119]], "relaxed_in": "r²SCAN+U (U = 1 eV on Ce)", "starting_structure": "a calculated one from the Alexandria database"}, "ground_state": {"method": "r²SCAN+U", "program": "our DFT code", "energy_above_hull_meV_per_atom": 44, "magnetic_order": "ferromagnetic", "kind_of_order_is_decided_in_this_method": false}, "notes_on_the_results": {"notes": ["The remaining notes are on the crystal's structure and ground state.", "The magnetic order is undecided, since the lowest states are too close to rank with confidence. The spins lie 7.3 Å or more apart and hardly couple, so they would be paramagnetic at all but the lowest temperatures."]}, "run_times": {"this_property": ["Our DFT code, r²SCAN+U single point with Bader charges (10 atoms, 144 k-points, spin-polarised): 26 s on 16 vCPUs (Intel Xeon)."]}}